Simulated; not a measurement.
{"formula": "CsIrHF6", "space_group": "P1", "property": "magnetic ground state among collinear orders", "method": {"name": "r²SCAN", "program": "The DFT code, and the DFT code for spin–orbit coupling, in r²SCAN's locally collinear form", "known_error": "On insulators without a U in our tests, it told rightly whether a magnet has a net moment or is an antiferromagnet in 124 of 135, missed measured ordered moments by 0.4 μB on average, and gave an order to 9 of 22 that really have none. Its competing phases and elements may have used any of our builds. Put on one zero, their energies agreed within 0.13 meV per atom in nine of ten, but about one magnetic run in fifty ended in another state."}, "notes": ["The moments are spins alone, and a site's is that within a sphere whose radius is about 0.4 of its atom's shortest bond. That holds only a third to three quarters of a 4d or 5d ion's spin.", "A label such as F2 counts that element's sites, in the structure's order.", "The values with spin–orbit coupling rest on a further run, with no atom moved and the spins started along c. All the others leave it out.", "The magnetic orders were compared without spin–orbit coupling, which is strong on Ir, and can change which is lowest."], "caution": "Some of these results are doubtful; see the notes after them.", "structure": {"cell": {"a": 4.885, "b": 6.348, "c": 5.75, "alpha": 74.63, "beta": 73.8, "gamma": 62}, "sites": [["Cs", "1a", 0, 0, 0], ["Ir", "1a", 0.5044, 0.4825, 0.4883], ["H", "1a", 0.8597, 0.6474, 0.6389], ["F", "1a", 0.0276, 0.7216, 0.5751], ["F", "1a", 0.3928, 0.4015, 0.2481], ["F", "1a", 0.4239, 0.244, 0.7435], ["F", "1a", 0.5881, 0.7318, 0.2508], ["F", "1a", 0.6428, 0.5812, 0.7244], ["F", "1a", 0.9339, 0.2493, 0.4162]], "relaxed_in": "r²SCAN", "starting_structure": "a calculated one from the Alexandria database"}, "values": {"magnetic_order": "ferromagnetic", "kind_of_order_is_decided_in_this_method": false, "net_moment_μB_per_formula_unit": 1.0, "magnetisation_T": 0.078, "site_moments_μB": {"Ir": 0.48, "F2": 0.09, "F3": 0.08, "F4": 0.07}, "with_spin_orbit": {"sizes_of_spin_moments_μB": {"Ir": 0.21}, "net_spin_moment_μB_per_formula_unit": 0.45}, "without_it_on_the_same_k_points": {"sizes_of_spin_moments_μB": {"Ir": 0.48}, "net_spin_moment_μB_per_formula_unit": 1.0}, "list_of_orders": [{"order": "spins opposed in none of the Ir–Ir pairs at 4.89 Å, all at 5.75 Å and all at 5.92 Å", "energy_meV_per_magnetic_atom": -0.1}, {"order": "spins opposed in none of the Ir–Ir pairs at 4.89 Å, all at 5.75 Å and none at 5.92 Å", "energy_meV_per_magnetic_atom": -0.1}, {"order": "spins opposed in none of the Ir–Ir pairs at 4.89 Å, none at 5.75 Å and all at 5.92 Å", "energy_meV_per_magnetic_atom": 0.0}, {"order": "parallel spins", "energy_meV_per_magnetic_atom": 0}, {"order": "spins opposed in all of the Ir–Ir pairs at 4.89 Å, all at 5.75 Å and none at 5.92 Å", "energy_meV_per_magnetic_atom": 0.4}]}, "ground_state": {"method": "r²SCAN", "program": "The DFT code, and the DFT code for spin–orbit coupling, in r²SCAN's locally collinear form", "energy_above_hull_meV_per_atom": 39}, "notes_on_the_results": {"notes": ["By their coarse meshes of k-points, the list's energies can be several meV off.", "The lowest orders that were compared lie within 1 meV per magnetic atom of each other, so in this method the crystal would order only below about 10 K, if at all, unless other pairs of spins couple more strongly.", "The magnetic order is undecided, since the lowest states are too close to rank with confidence. One of them has opposed spins and no net moment, and the values are for another.", "No state is clearly lower than this one, of those found from 13 collinear starts. The list's distances and energies, per Ir, are from rougher runs with fewer k-points, on the structure relaxed from parallel spins. With the full k-points, and relaxed only where that promised a gain, the best other state lies 0.1 meV per Ir lower. That is so slight that parallel spins are shown by convention. The list leaves out further states, from +0.4 up.", "Without a U, the gap in r²SCAN of a compound with moments on an open d shell can be several times too narrow.", "The two runs' gaps are 0.85 eV with the coupling and 0.68 eV without it, and the gap that is given adds that change to the ground state's own. The spins' common axis was held where it started, and another may be lower in energy.", "With spin–orbit coupling, Ir's spin density can point many ways within each atom, and r²SCAN has no unique form for that. The run with it takes the locally collinear form, which follows the spin's direction at each point. The gap and Ir's spin can depend strongly on that choice, and on the code. The projected form, which is the DFT code's default and takes only the spin along one axis, tends to give narrower gaps, and the multicollinear form wider ones. None is known to be the most accurate.", "The integral of the spin density's size, whatever its direction, is 1.08 μB per formula unit with the coupling and 1.08 without it."]}}